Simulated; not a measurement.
{"formula": "Ti6Co5Ir", "space_group": "Immm", "property": "orbital make-up of the electronic states", "method": {"name": "r²SCAN, with Löwdin's projections of the states", "program": "our DFT code", "known_error": "In our tests on 61 crystals, our DFT code and VASP agreed within 0.05 eV on a centre and 1 point on a share nine times in ten, but another choice of orbitals often changes a share by 10 to 60% of itself, and typically moves a centre by 0.1 eV, or by 0.3 for an early metal's d and 0.7 for a metal's p."}, "notes": ["Our DFT code projects the states on free atoms' orbitals, made orthogonal by Löwdin's method, and our own script averages over energy, so counts and shares are approximate.", "A shell's centre is the mean energy of the middle 80% of its filled states, over all its element's atoms, and its marks are the means around their 10% and 90% points. Its count includes its share of the bonds, so a formally empty shell has one too.", "Energies are from the Fermi level, and states are counted down to −12 eV, or −17 for Ti 3d. A shell may have gaps between its marks, so its centre is a mean and needn't be a level. Weight in a distant band can pull a mark far out, and the centre too.", "Densities of states are of both spins, and are converged to about 5%, except beside narrow peaks and in dips. Those at the Fermi level are averaged over about 0.1 eV, so beside a steep edge they take in its tail.", "The rest of the states lies in shells that aren't named, such as most elements' outer s, or in no orbital, as between the atoms. Most metals' empty p shells aren't projected on, so their neighbours' counts and shares take in part of that weight.", "These states are calculated without spin–orbit coupling, which would split Ir 5d.", "The remaining notes are on the crystal's structure and ground state.", "r²SCAN can give a metal moments that are too large, or that the real one lacks, and can choose the wrong order."], "values": {"filled_shells": {"Ti 3d": {"electrons_per_atom": 2.9, "centre_eV": -2.41, "lower_mark_eV": -4.5, "upper_mark_eV": -0.5}, "Co 3d": {"electrons_per_atom": 7.8, "centre_eV": -2.64, "lower_mark_eV": -4.1, "upper_mark_eV": -1.4}, "Ir 5d": {"electrons_per_atom": 7.9, "centre_eV": -3.97, "lower_mark_eV": -5.0, "upper_mark_eV": -2.2}}, "states_at_the_fermi_level_per_eV_per_atom": 0.61, "mean_states_per_eV_per_atom_in_ranges_from_the_fermi_level": {"−1.5 to 0 eV": 0.62, "−0.3 to 0 eV": 0.57, "0 to 0.3 eV": 0.69, "0 to 1.5 eV": 1.36}, "shares_at_the_fermi_level_percent": {"Ti 3d": 69, "Co 3d": 14, "Ir 5d": 2, "the rest": 15}, "states_at_the_fermi_level_per_eV_per_atom_of_its_element": {"Ti 3d": 0.84, "Co 3d": 0.21, "Ir 5d": 0.12}}, "structure": {"cell": {"a": 4.259, "b": 6.017, "c": 12.788}, "sites": [["Ti", "4g", 0, 0.2435, 0], ["Ti", "8l", 0, 0.2531, 0.3306], ["Co", "2b", 0, 0.5, 0.5], ["Co", "4i", 0, 0, 0.1659], ["Co", "4j", 0.5, 0, 0.3347], ["Ir", "2c", 0.5, 0.5, 0]], "relaxed_in": "r²SCAN", "starting_structure": "a calculated one from the Alexandria database"}, "ground_state": {"method": "r²SCAN", "program": "our DFT code", "energy_above_hull_meV_per_atom": 0, "magnetic_order": "ferromagnetic"}, "notes_on_the_results": {"notes": ["Within 1.5 eV of the Fermi level the density of states, per eV and atom and averaged over about 0.1 eV, is highest (2.80) at +1.25 eV. Within 1.5 eV of the Fermi level it is lowest (0.41) at −0.70 eV."]}, "run_times": {"this_property": ["Our DFT code, r²SCAN single point with density of states (12 atoms, 9×9×9 k-mesh, 16×16×16 k-mesh for the density of states, spin-polarised): 2.5 min on 16 vCPUs (AMD EPYC)."]}}